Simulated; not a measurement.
{"formula": "Tl3Mg2MnCl9", "space_group": "P-3m1", "property": "electric field gradients and quadrupole couplings", "method": {"name": "r²SCAN+U+rVV10 (U = 1.7 eV on Mn)", "program": "dft", "known_error": "In our tests on 74 crystals, none a known magnet or with a U, 83 quadrupole couplings lay typically 10% from the measured ones, but small ones can be far off, and in four salts with nearly degenerate d orbitals Fe's Mössbauer splittings were mostly 1.6 to 3 times too large."}, "notes": ["The gradients are for atoms at rest. Vzz is the tensor's principal value of largest size. A coupling is the size of eQVzz/h, for the isotope's tabulated quadrupole moment Q (Stone, IAEA, INDC(NDS)-0833, 2021). A site's number counts its element's sites in the structure's order.", "Spin–orbit coupling is left out, which can move the gradients at and beside Tl. In our tests it moved some heavy elements' by next to nothing, and Bi's in Bi₂Se₃ by over half.", "We haven't compared a gradient at Tl1 and Tl2 with measurement, so the known error doesn't cover it.", "The gradients are those of the magnetic state, whose order, uneven filling of the orbitals or slight distortion can give a site a gradient or an asymmetry that the structure's symmetry forbids. Where it makes a site's atoms differ, the largest is given. An NQR line leaves out the hyperfine field of that order, which would split it.", "The remaining notes are on the crystal's structure and ground state.", "In our tests on five chlorides and bromides, the gap in r²SCAN with a U was up to 1.5 eV too narrow.", "With spin–orbit coupling a gap in r²SCAN+U+rVV10 is usually too narrow, so it needn't be nearer the real one than the gap without.", "r²SCAN+U+rVV10 can choose the wrong magnetic order, or give one to a crystal that really has none."], "caution": "The crystal's structure or ground state is in some doubt; see the notes after the results.", "values": {"sites": {"Tl1": {"Vzz_1e21_V_per_m2": -0.009, "asymmetry": 0.0}, "Tl2": {"Vzz_1e21_V_per_m2": 0.011, "asymmetry": 0.04}, "Mg": {"Vzz_1e21_V_per_m2": 0.007, "asymmetry": 0.27, "isotope": "25Mg", "quadrupole_coupling_size_MHz": 0.032, "highest_NQR_line_MHz": 0.009}, "Mn": {"Vzz_1e21_V_per_m2": -0.052, "asymmetry": 0.02, "isotope": "55Mn", "quadrupole_coupling_size_MHz": 0.417, "highest_NQR_line_MHz": 0.125}, "Cl1": {"Vzz_1e21_V_per_m2": 7.0, "asymmetry": 0.01, "Vzz_axis": "towards a neighbouring Mg", "isotope": "35Cl", "quadrupole_coupling_size_MHz": 13.8, "highest_NQR_line_MHz": 6.92}, "Cl2": {"Vzz_1e21_V_per_m2": 7.66, "asymmetry": 0.0, "Vzz_axis": "along its bonds to Mg and Mn", "isotope": "35Cl", "quadrupole_coupling_size_MHz": 15.1, "highest_NQR_line_MHz": 7.56}}}, "structure": {"cell": {"a": 7.014, "c": 8.591}, "sites": [["Tl", "1a", 0, 0, 0], ["Tl", "2d", "1/3", "2/3", 0.3347], ["Mg", "2d", "1/3", "2/3", 0.8356], ["Mn", "1b", 0, 0, 0.5], ["Cl", "3e", 0.5, 0, 0], ["Cl", "6i", 0.1679, 0.8321, 0.6684]], "relaxed_in": "r²SCAN+U+rVV10 (U = 1.7 eV on Mn)", "starting_structure": "a calculated one from the Alexandria database"}, "ground_state": {"method": "r²SCAN+U+rVV10", "program": "dft", "energy_above_hull_meV_per_atom": 16, "magnetic_order": "antiferromagnetic"}, "notes_on_the_results": {"notes": ["By Löwdin's projections, Cl1's p orbital along the axis of Vzz holds 1.87 electrons, and the two across it 1.90 each on average; Cl2's p orbital along the axis of Vzz holds 1.84 electrons, and the two across it 1.90 each on average. These counts move charge from anions to cations, so they compare only between sites with like neighbours, and to about 0.03 electron. In our tests an imbalance of under 0.2 electron followed the gradient poorly.", "The remaining notes are on the crystal's structure and ground state.", "The spins lie 7.0 Å or more apart and hardly couple, so they would be paramagnetic at all but the lowest temperatures.", "The ground state's band edges weren't searched for again with spin–orbit coupling, so its gap with that may be too wide."]}, "run_times": {"this_property": ["r²SCAN+U+rVV10 single point with electric field gradients (30 atoms, 72 k-points, spin-polarised): 1.9 min on 16 vCPUs (Intel Xeon).", "r²SCAN+U+rVV10 single point (30 atoms, 72 k-points, spin-polarised): 2.4 min on 16 vCPUs (Intel Xeon).", "Together these used 70 vCPU-minutes."]}}